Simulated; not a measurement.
{"step": "SiHOC(CF3)(CHC(CF3)(O))* → hfac* + SiH*", "abbreviations": {"hfac": "hexafluoroacetylacetonate, C5HO2F6"}, "face": "Ir(111)", "about": "Part of a network of reactions for the thermal atomic layer deposition of Ir on itself. The slab was cut from the crystal at rev-vdW-DF2's lattice (a = 3.859 Å), and is 11.1 Å thick, with its lowest 67% of atoms held. In rev-vdW-DF2's tests of this slab with Cl, CO and an adatom, a finer k-mesh than the energies' moved an energy of adsorption by up to 0.02 eV (1.0%), a wider cell (where the site was the same) by 0.05 eV (2.3%), and more held layers by 0.06 eV (2.9%), where the percentages are of those energies' mean size.", "method": "Plane-wave PAW DFT in our DFT code. rev-vdW-DF2 made the structures and vibrations, from starts that learned potentials proposed, and r²SCAN+rVV10, optB88-vdW and RPBE are single points on those structures. optB88-vdW is close kin to rev-vdW-DF2, so their agreement shows little, and RPBE has no dispersion, so it binds large fragments too weakly. A star marks what is adsorbed. Each fragment is alone in its cell on a clean face, where a film that grows is crowded and rough. Energies are electronic, with no zero-point energy unless they say so. The slab is Ir150, with its lowest 100 atoms held, in a cell of 1.61 nm² by 30 Å, with a dipole correction. Its k-mesh is 2×2 shifted for structures and 3×3 shifted for energies, which are extrapolated from a Gaussian smearing of 0.2 eV. Each energy had a search for lower electronic states. rev-vdW-DF2's also tested for a magnet, and the other methods have spin only where it found one. Wavenumbers are with the slab held still, so by the reduced mass the stretch of a bond to one of its atoms is too low, by up to about half where that atom is much the lighter. Reactants and products are each at their lowest found, and apart, from runs that aren't among those timed here. Atoms count as bonded within 1.22 times the sum of their covalent radii plus 0.1 Å, and hollows of different stacking aren't told apart.", "search": "The learned potential PET-MAD began 18 scans and 40 guesses with the bonds half made, and refined the lowest, which it also tried at 24 other places. Another learned potential climbed from 32 copies of the lowest tops. DFT tried 3 of the lowest paths, and a lower one may exist. Moves between sites and conformers are taken to be faster than the step. One calculator jumped between all these structures, which is the likely cause of any warning on its trajectory's energy.", "known_errors": ["Against 15 barriers of small molecules on Ru, Rh, Ir and NiAl, derived from measurements (three are those of functionals that match molecular beams, one of them RPBE), the mean absolute error was 0.41 eV (46% of the mean size) in rev-vdW-DF2, 0.50 (55%) in r²SCAN+rVV10, 0.35 (39%) in optB88-vdW and 0.16 (18%) in RPBE. On average rev-vdW-DF2 put the 7 from the gas 0.56 eV (77%) too low, the 5 splittings on the surface 0.29 eV (31%) too low and the 3 recombinations 0.28 eV (22%) too high. In rev-vdW-DF2, 29 differences between them of over 0.2 eV (0.87 on average) were 58% off, and 86% had the right sign. So rev-vdW-DF2 missed our pass mark (0.2 eV and 25%, with differences under 50% off and 85% right in sign). RPBE met it. Trends between faces are barely tested. No measured case had a halogen, a precursor or a large ligand, or was on Mo or a silicide.", "A random 162 steps were searched again on PET-MAD alone, about three times as hard and from another seed. In rev-vdW-DF2 its top was over 0.1 eV lower (about 14% of a typical barrier) in 24, and that much higher in 11. Only 10 of the lower ones were converged saddles that lead to the products, and those were at most 0.5 eV lower.", "As a test of the program alone, VASP made r²SCAN+rVV10 single points on the same structures for 1099 steps of smaller fragments without spin. Its barriers differed from our DFT code's by a mean 0.004 eV (0.6% of their mean size), and by at most 0.03."], "outcome": "The top is a saddle that was converged on DFT's forces, with a negative curvature along its mode. DFT relaxations from its two sides gave the structures before and after it. Those could stop at 0.05 eV/Å, so either may be a shelf and no true minimum.", "top_above_the_reactants_eV": {"rev-vdW-DF2": 0.63, "r²SCAN+rVV10": 0.73, "optB88-vdW": 0.64, "RPBE": 0.35, "range": "0.38 eV, 65% of their mean size (0.10 eV without RPBE)"}, "reaction_energy_eV": {"rev-vdW-DF2": 0.31, "r²SCAN+rVV10": 0.23, "optB88-vdW": 0.37, "RPBE": 0.17, "range": "0.20 eV, 74% of their mean size (0.14 eV without RPBE)", "signs": "agree"}, "rates": {"about": "By transition-state theory, at kT/h over the highest in free energy of the top and the two sides, with no tunnelling, diffusion or count of equivalent paths. Where two fragments meet, a constant is per site, and is to be multiplied by both coverages. The adsorbate's atoms vibrate harmonically on a rigid slab, with imaginary modes and those under 50 cm⁻¹ raised to that, which understates the entropy of what is loosely bound.", "°C": [200, 300, 400], "forward": {"rev-vdW-DF2_zero_point_change_to_the_top_eV": -0.01, "rev-vdW-DF2_prefactor_over_the_top_at_300_°C_per_s": "2.8e+13", "log10_rate_constant_per_s": {"rev-vdW-DF2": [6.8, 8.0, 8.9], "r²SCAN+rVV10": [5.8, 7.2, 8.1], "optB88-vdW": [6.7, 7.9, 8.8], "RPBE": [9.8, 10.4, 10.9], "range": [4.0, 3.2, 2.8], "range_without_RPBE": [1.0, 0.8, 0.8]}}, "backward": {"rev-vdW-DF2_zero_point_change_to_the_top_eV": 0.0, "rev-vdW-DF2_prefactor_over_the_top_at_300_°C_per_s": "7.8e+12", "log10_rate_constant_per_s": {"rev-vdW-DF2": [9.4, 10.0, 10.5], "r²SCAN+rVV10": [7.5, 8.5, 9.2], "optB88-vdW": [9.9, 10.5, 10.8], "RPBE": [10.9, 11.3, 11.5], "range": [3.4, 2.8, 2.3], "range_without_RPBE": [2.4, 2.0, 1.6]}}}, "in_rev-vdW-DF2": {"apart": {"SiHOC(CF3)(CHC(CF3)(O))*": "O to 1 Ir; C to 1 Ir (×3); Si to 3 Ir", "hfac*": "O to 1 Ir; C to 1 Ir (×3); O to 2 Ir", "SiH*": "Si to 3 Ir"}, "along_the_path": {"before": {"eV_against_the_top_on_the_structures_mesh": -0.51, "parting_O6–Si7_Å": 1.78, "bonded": "O to 1 Ir (×2); C to 1 Ir (×2); Si to 3 Ir"}, "top": {"eV_against_the_top_on_the_structures_mesh": 0.0, "parting_O6–Si7_Å": 2.41, "bonded": "O to 1 Ir (×2); C to 1 Ir (×2); Si to 3 Ir"}, "after": {"eV_against_the_top_on_the_structures_mesh": -0.2, "parting_O6–Si7_Å": 3.11, "bonded": "O to 1 Ir (×2); C to 1 Ir (×2); Si to 3 Ir"}}, "at_the_top": {"bonds_to_the_slab_Å": {"O1–Ir(s)": [2.11], "C3–Ir(s)": [2.18], "C5–Ir(s)": [2.15], "O6–Ir(s)": [2.09], "Si7–Ir(s)": [2.29, 2.3, 2.72]}, "own_bonds_Å": {"O1–C2": 1.26, "C2–C3": 1.45, "C3–C5": 1.55, "C5–O6": 1.41, "Si7–H8": 1.49, "C5–C9": 1.54, "C9–F10": 1.35, "C9–F11": 1.35, "C9–F12": 1.36, "C2–C13": 1.55, "C13–F14": 1.34, "C13–F15": 1.35, "C13–F16": 1.35}, "bader_charge_e": 0.28, "bader_charges_e": {"O1": -1.03, "C2": 0.83, "C3": -0.1, "C5": 0.43, "O6": -0.97, "Si7": 1.84, "C9": 1.74, "F10": -0.64, "F11": -0.64, "F12": -0.62, "C13": 1.78, "F14": -0.62, "F15": -0.61, "F16": -0.63}, "work_function_eV": {"clean": 5.75, "with_it": 5.73}, "d_band_centre_of_the_bonded_atoms_when_clean_eV": -2.13, "largest_move_of_a_slab_atom_Å": 0.11, "wavenumbers_cm-1": "182i 20 26 55 61 73 82 128 160 180 189 236 243 272 278 327 361 399 412 451 460 477 495 500 503 539 559 572 598 679 698 703 803 825 944 954 984 1059 1079 1090 1108 1140 1178 1200 1337 1465 2155 3019", "structure_Å": "O1 0.00 0.00 2.14; C2 -0.59 1.02 2.59; C3 -1.87 1.55 2.17; H4 -2.15 2.45 2.73; C5 -3.10 0.62 2.05; O6 -4.22 1.48 2.04; Si7 -6.49 0.71 1.79; H8 -6.66 0.63 3.27; C9 -3.25 -0.36 3.23; F10 -4.40 -1.07 3.18; F11 -2.23 -1.24 3.31; F12 -3.27 0.34 4.40; C13 0.15 1.73 3.75; F14 1.48 1.53 3.67; F15 -0.28 1.23 4.93; F16 -0.08 3.06 3.75; Ir(s) -0.14 -0.33 0.06; Ir(s) -1.50 2.08 0.09; Ir(s) -2.90 -0.29 0.11; Ir(s) -4.26 2.07 0.03; Ir(s) -8.35 -0.30 0.08; Ir(s) -5.59 -0.39 -0.01; Ir(s) -6.99 2.15 0.06"}}, "notes": ["Whatever has over nine atoms other than H is in a wider cell than the rest. Each energy is taken against its own cell's clean slab."], "run_times": ["a search for a fragment's poses with the learned potential PET-MAD (166 atoms): 1,381 s on 16 vCPUs (Intel Xeon).", "a search for a step's saddles with the learned potential PET-MAD (166 atoms): 1,044 s on 16 vCPUs (AMD EPYC).", "rev-vdW-DF2 search for a saddle and its ends in our DFT code, with the learned potential PET-MAD choosing the steps, 2 runs (166 atoms): 1,057 to 12,668 s each on 16 vCPUs (AMD EPYC, Intel Xeon).", "rev-vdW-DF2 relaxation of a slab in our DFT code (150 atoms): 177 s on 16 vCPUs (AMD EPYC).", "a run of our DFT code that needed more memory, 2 runs (150 to 166 atoms): 260 to 295 s each on 16 vCPUs (AMD EPYC).", "rev-vdW-DF2 single point on a slab in our DFT code, with a search for lower electronic states, 2 runs (150 to 166 atoms): 962 to 1,491 s each on 32 vCPUs (AMD EPYC).", "r²SCAN+rVV10 single point on a slab in our DFT code, with a search for lower electronic states, 2 runs (150 to 166 atoms): 475 to 1,058 s each on 16 vCPUs (AMD EPYC, Intel Xeon).", "optB88-vdW single point on a slab in our DFT code, with a search for lower electronic states, 2 runs (150 to 166 atoms): 189 to 285 s each on 16 vCPUs (AMD EPYC).", "RPBE single point on a slab in our DFT code, with a search for lower electronic states, 2 runs (150 to 166 atoms): 123 to 243 s each on 16 vCPUs (AMD EPYC).", "rev-vdW-DF2 single point on a slab in our DFT code, with a search for lower electronic states (150 atoms): 111 s on 16 vCPUs (AMD EPYC).", "searches for saddles and their ends with a learned potential, and not DFT (166 atoms): 16 s on one shared H100.", "rev-vdW-DF2 force constants of an adsorbate by finite differences in our DFT code, 3 runs (166 atoms): 1,779 to 7,103 s each on 16 vCPUs (AMD EPYC, Intel Xeon)."]}